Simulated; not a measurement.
{"formula": "LiVSi2O6", "space_group": "C2/c", "property": "band gap", "method": {"name": "HSE06, without phonons or spin–orbit coupling", "program": "dft", "known_error": "In our tests on seven magnetic oxides of Ti or V, HSE06's gap was 0.9 to 2.2 eV wider than the measured one."}, "notes": ["HSE06's band edges were sought on its k-mesh, at points where the ground state's bands lie at or near their edges, and where its own levels pointed to a narrower gap. So a place that symmetry doesn't fix is usually taken from those bands, and is only rough.", "Excitations within a partly filled d shell can absorb light far below this gap.", "Coordinates of k are in the reciprocal axes of the conventional cell.", "The remaining notes are on the crystal's structure and ground state.", "r²SCAN+U can choose the wrong magnetic order, or give one to a crystal that really has none."], "structure": {"cell": {"a": 9.647, "b": 8.597, "c": 5.32, "beta": 109.63}, "sites": [["Li", "4e", 0, 0.2402, 0.25], ["V", "4e", 0, 0.5933, 0.25], ["Si", "8f", 0.2025, 0.0909, 0.7289], ["O", "8f", 0.1176, 0.4122, 0.1581], ["O", "8f", 0.1288, 0.2597, 0.6675], ["O", "8f", 0.1444, 0.0007, 0.4425]], "relaxed_in": "r²SCAN+U (U = 1 eV on V)", "starting_structure": "a measured one from the Crystallography Open Database"}, "values": {"band_gap_eV": 3.43, "gap_type": "indirect, but nearly direct", "valence_top_at": "zone-boundary point k = (0.5, 0.5, 0)", "conduction_bottom_at": "zone-boundary point k = (1, 0, 0)", "least_direct_gap_eV": 3.44, "least_direct_gap_at": "near k = (0, 0.67, 0)", "sizes_of_the_largest_moments_within_atomic_spheres_μB": {"V": 1.5}}, "ground_state": {"method": "r²SCAN+U", "program": "dft", "energy_above_hull_meV_per_atom": 0, "band_gap_eV": 1.83, "magnetic_order": "antiferromagnetic"}, "run_times": {"this_property": ["HSE06 single point with band energies (20 atoms, 36 k-points, bands at 4 k-points, spin-polarised): 56 s on 16 vCPUs (AMD EPYC)."]}}